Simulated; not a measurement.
{"formula": "Bi4Te3S3", "space_group": "R3m", "property": "Seebeck coefficient against doping and temperature", "of": {"carriers": "holes"}, "method": {"name": "Boltzmann equation at a constant relaxation time, on HSE06's bands with spin–orbit coupling, as our own script fitted them to its levels and r²SCAN's", "program": "The DFT code and BoltzTraP2 26.3.1", "known_error": "In our tests on five undoped semimetals at 300 K, it had the wrong sign in two, and missed the measured coefficients by 8 to 79 μV/K, while it gave another, Fe₂VAl, a false gap of about 1 eV. In later tests with the DFT code on ScAs and WSi₂, whose bands overlap by over 1 eV, it had the right signs, and missed their small coefficients by up to 7 μV/K. In our tests on 16 doped crystals with gaps under 1 eV in r²SCAN, it missed 66 measured coefficients by 20 μV/K in the median, and nine in ten by under 70. Our checks add no k-points between the lines that a note describes, so a value can occasionally be off by several times what they show, above all where many bands cross near an edge, as in a supercell."}, "notes": ["The undoped values hang on the gap, and the coefficient above all on the assumption that electrons and holes have the same relaxation time.", "Each mass is that of one parabolic band with as many holes and the same conductivity or Seebeck coefficient. Those are of the holes alone, and count the undoped crystal's own among them.", "The values without an axis are for grains of all orientations side by side.", "While one sign of carrier conducts, the coefficient depends on how the relaxation time changes with energy, and not on its length. The second set of values has scattering in proportion to the density of states, which in doped crystals missed measurements by more, nearly always falling short, and sometimes had the wrong sign.", "Doping only moves the Fermi level in the static crystal's bands, which is crude at 10²¹ per cm³. Phonon drag and polarons are left out, and whether the crystal can be so doped or so heated isn't calculated.", "The remaining notes are on the crystal's structure and ground state.", "Without spin–orbit coupling, the gap in r²SCAN+rVV10 of a compound of Pb, Bi or Po can be far wider than the real one, as it is in PbTe and Bi₂Te₃.", "With spin–orbit coupling a gap in r²SCAN+rVV10 is usually too narrow, so it needn't be nearer the real one than the gap without."], "caution": "Some of these results are doubtful; see the notes after them.", "structure": {"cell": {"a": 4.197, "c": 59.633}, "sites": [["Bi", "3a", 0, 0, 0], ["Bi", "3a", 0, 0, 0.1013], ["Bi", "3a", 0, 0, 0.4937], ["Bi", "3a", 0, 0, 0.6072], ["Te", "3a", 0, 0, 0.1907], ["Te", "3a", 0, 0, 0.4046], ["Te", "3a", 0, 0, 0.9103], ["S", "3a", 0, 0, 0.3038], ["S", "3a", 0, 0, 0.689], ["S", "3a", 0, 0, 0.7979]], "relaxed_in": "r²SCAN+rVV10", "starting_structure": "a calculated one from the Materials Project"}, "values": {"net_doping_per_cm3": [1e+18, 1e+19, 1e+20, 1e+21], "seebeck_coefficient_microvolt_per_K": {"300 K": [46, 145, 52, 44], "600 K": [6, 55, 111, 82], "900 K": [-15, 7, 125, 115]}, "seebeck_coefficient_with_scattering_by_density_of_states_microvolt_per_K": {"300 K": [-31, 29, -8, -1], "600 K": [-45, -37, -10, -3], "900 K": [-67, -65, -41, -7]}, "seebeck_coefficient_by_axis_microvolt_per_K": {"a": {"300 K": [43, 151, 58, 48], "600 K": [-2, 51, 113, 84], "900 K": [-26, -4, 121, 114]}, "c": {"300 K": [null, null, null, 27], "600 K": [null, null, null, 70], "900 K": [null, 138, 162, null]}}, "conductivity_over_relaxation_time_1e18_per_ohm_m_s": {"300 K": [0.52, 1.0, 4.3, 15], "600 K": [1.4, 1.4, 3.5, 15], "900 K": [2.4, 2.4, 3.3, 15]}, "conductivity_over_relaxation_time_by_axis_1e18_per_ohm_m_s": {"a": {"300 K": [0.65, 1.3, 5.9, 19], "600 K": [1.9, 1.9, 4.7, 19], "900 K": [3.3, 3.3, 4.4, 19]}, "c": {"300 K": [0.26, null, null, 7.3], "600 K": [0.42, null, null, 5.9], "900 K": [0.49, 0.52, 0.94, 5.3]}}, "undoped_seebeck_coefficient_microvolt_per_K": {"300 K": 11, "600 K": 0, "900 K": -17}, "undoped_seebeck_coefficient_with_scattering_by_density_of_states_microvolt_per_K": {"300 K": null, "600 K": -46, "900 K": -68}, "undoped_seebeck_coefficient_by_axis_microvolt_per_K": {"a": {"300 K": 5, "600 K": -8, "900 K": -28}, "c": {"300 K": null, "600 K": null, "900 K": null}}, "undoped_conductivity_over_relaxation_time_1e18_per_ohm_m_s": {"300 K": 0.51, "600 K": 1.4, "900 K": 2.4}, "undoped_conductivity_over_relaxation_time_by_axis_1e18_per_ohm_m_s": {"a": {"300 K": 0.65, "600 K": 1.9, "900 K": 3.3}, "c": {"300 K": 0.25, "600 K": 0.41, "900 K": 0.48}}, "undoped_carriers_of_each_sign_per_cm3": {"300 K": 2.1e+18, "600 K": 1.1e+19, "900 K": 2.7e+19}, "fermi_level_below_the_valence_band_top_eV": {"300 K": [-0.02, 0.02, 0.12, 0.35], "600 K": [-0.04, -0.02, 0.09, 0.34], "900 K": [-0.07, -0.06, 0.05, 0.31]}, "conductivity_mass_in_electron_masses": {"300 K": [0.26, 0.31, 0.66, 1.9], "600 K": [0.56, 0.58, 0.84, 1.9], "900 K": [0.9, 0.91, 1.1, 1.9]}, "seebeck_mass_in_electron_masses": {"300 K": [0.33, 0.36, 0.38, 1.5], "600 K": [0.45, 0.45, 0.51, 1.4], "900 K": [0.61, 0.61, 0.68, 1.4]}, "highest_power_factor_over_relaxation_time_1e10_W_per_m_K2_s": {"300 K": 3.0, "600 K": 10, "900 K": 19}, "doping_at_that_power_factor_per_cm3": {"300 K": 1e+21, "600 K": 1e+21, "900 K": 1e+21}, "seebeck_coefficient_at_that_power_factor_microvolt_per_K": {"300 K": 44, "600 K": 82, "900 K": 115}, "with_a_coefficient_of_at_least_100_microvolt_per_K": {"highest_power_factor_over_relaxation_time_1e10_W_per_m_K2_s": {"300 K": 2.6, "600 K": 4.4}, "doping_at_that_power_factor_per_cm3": {"300 K": 2e+19, "600 K": 1e+20}, "seebeck_coefficient_at_that_power_factor_microvolt_per_K": {"300 K": 124, "600 K": 100}}, "gap_of_these_bands_eV": 0.03}, "ground_state": {"method": "r²SCAN+rVV10", "program": "dft", "energy_above_hull_meV_per_atom": 14, "magnetic_order": "none"}, "notes_on_the_results": {"notes": ["The bands are r²SCAN's, corrected by a fit to HSE06's own levels at 46 k-points. Near the edges the fit misses a point that is left out of it by about 11 meV, on average.", "The bands have a gap of 0.03 eV, against a gap of 0.05 eV in r²SCAN with spin–orbit coupling. A narrow gap or an overlap can change much with the method, and these results with it. HSE06 was made self-consistent on a thin k-mesh, which can widen a narrow gap by about 0.05 eV.", "The sums count the calculated bands' states within 1.2 eV of the band edges, with BoltzTraP2's limit on the Fermi function's argument (fd._FD_XMAX) set to 60. For the second set, our script finds the mean squared velocity at each energy in bins of 0.005 meV, on up to eight randomly shifted k-meshes.", "BoltzTraP2 interpolated the bands from 662 k-points that symmetry leaves distinct, and misses further points near the edges by about 4 meV. The crystal's lattice planes lie up to 19.9 Å apart, so each k-point near a band edge was put on a line of 16 across the zone, at right angles to those planes. As a check, the sums were repeated with lines of half as many, and with a Fourier series that is smoother from one line to the next, and on a coarser mesh of the interpolated bands, each time with other random shifts. That changes the given tables of Seebeck coefficients and conductivities by 5% or less, with a coefficient's size taken as at least 86 μV/K and at most 500. Any that it changes by over 5%, or doesn't give, is null, as is an axis's coefficient wherever its conductivity is. So is any mass or power factor that rests on one, or itself changes by over 10%, or whose best doping isn't settled.", "The undoped crystal's own electrons and holes change the coefficient by 10 μV/K or more up to 10¹⁹ per cm³ at 300 K, up to 10²⁰ at 600 K and up to 10²⁰ at 900 K, and the second set's often at heavier doping and lower temperature too. Those values, of which some even have their sign reversed, hang on the gap, and on giving electrons and holes the same relaxation time.", "The highest power factor is sought among the dopings of 10¹⁷ to 10²¹ per cm³ that give the coefficient the carriers' own sign, and leave the Fermi level within 0.5 eV of the gap. At 300, 600 and 900 K it is still rising at one of those limits. At 300 and 600 K its coefficient is under 100 μV/K in size, so the carriers' own conduction of heat would leave a poor thermoelectric."]}, "run_times": {"this_property": ["r²SCAN single point, 2 runs (10 atoms): 12 s (49 k-points) and 20 s (169 k-points) on 4 vCPUs (AMD EPYC).", "r²SCAN single point with band energies, 3 runs (10 atoms, 100 k-points): from 13 s (bands at 7 k-points) to 35 s (bands at 55 k-points) on 4 vCPUs (AMD EPYC), summing to 70 s.", "r²SCAN+SOC single point with band energies, 12 runs (10 atoms, 100 k-points): from 16 s (bands at 8 k-points) to 3.3 min (bands at 96 k-points) on 16 vCPUs, summing to 18 min.", "Gaussian-process model of a hybrid's correction to the bands, 4 runs: 1 to 2 s each on 4 vCPUs (Intel Xeon), summing to 6 s.", "HSE06+SOC single point with band energies, 3 runs (10 atoms, 16 k-points, light settings): from 4.5 min (bands at 12 k-points) to 7.1 min (bands at 18 k-points) on 16 vCPUs (AMD EPYC), summing to 17 min.", "BoltzTraP2, band interpolation and Boltzmann transport, 4 runs (10 atoms, 18 bands): from 34 s (338 irreducible k-points) to 54 s (662 irreducible k-points) on 4 vCPUs (AMD EPYC), summing to 2.9 min.", "Together these used 9.5 vCPU-hours."]}}